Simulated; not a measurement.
{"formula": "CaMn2O4", "space_group": "Pbcm", "property": "relaxed structure and ground state", "method": {"name": "HSEsol", "program": "dft", "in_general": "The crystal is relaxed with density functional theory in a plane-wave PAW code, using HSEsol, a hybrid of PBEsol with a quarter of exact exchange at short range, with spin. DFT starts from a learned potential's guess (PET-MAD or PET-OMat) where that lies near the starting structure, and from the starting structure too where the guess goes far. A few collinear magnetic orders are tried wherever a moment survives, and the relaxation keeps the starting symmetry unless such an order lowers it. All this is at 0 K, for perfectly ordered crystals, without zero-point energy, spin–orbit coupling, a Hubbard U or long-range dispersion forces. Here r²SCAN relaxes each crystal first and searches its magnetic orders. HSEsol then relaxes it again on a coarser k-mesh, and its energy is corrected to the usual mesh by the change that r²SCAN shows between the two. In HSE06, where we tested it, that leaves an error of about 2 meV per atom in an insulator, and up to 20 in a metal. Where both functionals give a crystal no moments and a gap of over 0.15 eV, and r²SCAN shows that the coarser mesh displaces its structure, that is corrected in the same way.", "caveats": ["HSEsol keeps HSE06's screening length, which HSE06's authors chose partly by its agreement with 13 solids' measured band gaps, and this crystal may have been among them."]}, "values": {"volume_Å3_per_atom": 10.56, "density_g_per_cm3": 4.8, "formation_energy_eV_per_atom": -2.413, "band_gap_eV": 3.76, "least_direct_gap_eV": 3.76, "magnetic_order": "antiferromagnetic", "net_spin_moment_μB_per_formula_unit": 0.0, "largest_atomic_spin_moment_μB": 3.23}, "structure": {"cell": {"a": 3.128, "b": 9.87, "c": 9.581}, "sites": [["Ca", "4d", 0.1796, 0.148, 0.25], ["Mn", "8e", 0.2989, 0.6123, 0.5683], ["O", "4c", 0.0869, 0.25, 0], ["O", "4d", 0.3102, 0.817, 0.25], ["O", "8e", 0.3027, 0.5273, 0.1075]], "relaxed_in": "HSEsol", "starting_structure": "a measured one from the Crystallography Open Database", "before_relaxation": {"space_group": "Pbcm", "cell": {"a": 3.149, "b": 9.98, "c": 9.66}, "sites": [["Ca", "4d", 0.185, 0.15, 0.25], ["Mn", "8e", 0.292, 0.613, 0.567], ["O", "4c", 0.099, 0.25, 0], ["O", "4d", 0.31, 0.814, 0.25], ["O", "8e", 0.295, 0.5263, 0.1085]]}}, "measured": ["Measured at 280 K: a = 3.149 Å, b = 9.980 Å and c = 9.660 Å (Zouari et al., Journal of Alloys and Compounds, 2003; COD 9012372). The relaxed volume is 2.6% smaller. In the measured cell, the relaxed fractional coordinates put every atom within 0.04 Å of its measured place."], "notes_on_the_results": {"notes": ["Relaxed CaMn₂O₄: space group Pbcm, 28 atoms in the primitive cell, 10.56 Å³ per atom, 4.80 g/cm³", "Neighbours: Ca has 8 O at 2.26 to 2.61 Å [1 more O at 3.29 Å]. Mn has 6 O (4 at 1.88 to 1.93 and 2 at 2.36 to 2.44 Å) [MnO₆ octahedron, uneven bonds, angles 81 to 95°]. O1 has 4 Mn (2 at 1.93 and 2 at 2.44 Å, the nearest two 103° apart) and 2 Ca at 2.61 Å. O2 has 2 Mn at 1.88 Å (136° apart) and 2 Ca at 2.26 and 2.31 Å. O3 has 3 Mn (1 at 1.88, 1 at 1.90 and 1 at 2.36 Å, the nearest two 99° apart) and 2 Ca at 2.36 and 2.43 Å. The shortest Mn–Mn distance is 2.87 Å, Ca–Mn 3.13 Å and Ca–Ca 3.13 Å.", "Formation energy: −2.413 eV per atom, from fcc Ca (space group Fm-3m), antiferromagnetic δ-Mn (space group Im-3m, not its usual form) and O₂ molecules.", "Magnetism: antiferromagnetic, with no net moment. Spins are opposed in all of the Mn–Mn pairs at 2.87 Å and in all at 3.02 Å. The pairs that O bridges at over 140° are Mn–O–Mn at 4.35 Å (167°), all parallel. The moments within atomic spheres, whose radii are about 0.4 of each atom's shortest bond and so grow with it, are Mn ±3.23, O3 ±0.04 μB. r²SCAN searched the magnetic orders from 38 collinear starts, and its best with opposed spins was then relaxed in HSEsol, as were parallel spins. In HSEsol it lies 52 meV per Mn below them. In r²SCAN itself, the best order with opposed spins lies 61 meV per Mn below parallel spins.", "r²SCAN had relaxed the crystal to 10.85 Å³ per atom.", "Band gap (HSEsol): 3.76 eV, direct. That is in the zone of the magnetic cell, which is twice as large as the crystal's primitive cell and folds its bands. On this structure r²SCAN's gap is 2.01 eV, and direct."]}, "run_times": {"this_calculation": ["The learned potential PET-OMat, first guess at the structure, which DFT may not use (28 atoms): 10 s on 4 vCPUs (AMD EPYC).", "r²SCAN single point, 41 runs (spin-polarised): from 10 s (28 atoms, 24 k-points, light settings) to 2.4 min (28 atoms, 144 k-points) on 4 vCPUs, summing to 21 min.", "r²SCAN single point, 5 runs (spin-polarised): from 8 s (28 atoms, 24 k-points, light settings) to 31 s (56 atoms, 72 k-points) on 16 vCPUs, summing to 91 s.", "r²SCAN relaxation (28 atoms, 32 k-points, spin-polarised, 6 steps): 19 s on 16 vCPUs (AMD EPYC).", "r²SCAN relaxation, 3 runs (spin-polarised): from 31 s (28 atoms, 32 k-points, 6 steps) to 4.8 min (56 atoms, 16 k-points, 6 steps) on 4 vCPUs, summing to 6.9 min.", "HSEsol single point, 3 runs (56 atoms, spin-polarised): from 5.5 min to 8.4 min (both of those: 12 k-points) on 32 vCPUs (AMD EPYC), summing to 21 min.", "HSEsol single point, 2 runs (28 atoms, 24 k-points, spin-polarised): 7.6 to 8.7 min each on 16 vCPUs (Intel Xeon).", "PBEsol+U single point, 4 runs (spin-polarised): from 11 s (28 atoms, 12 k-points) to 24 s (56 atoms, 8 k-points) on 4 vCPUs (AMD EPYC), summing to 69 s.", "PBEsol+U search for the lowest filling of the orbitals, 2 runs (spin-polarised, light settings): 29 s (28 atoms, 12 k-points) and 31 s (56 atoms, 8 k-points) on 4 vCPUs (AMD EPYC).", "HSEsol relaxation (56 atoms, 12 k-points, spin-polarised, 7 steps): 26 min on 32 vCPUs (AMD EPYC).", "HSEsol relaxation (28 atoms, 24 k-points, spin-polarised, 7 steps): 23 min on 16 vCPUs (AMD EPYC).", "r²SCAN single point with band energies, 2 runs (56 atoms, 72 k-points, spin-polarised): 86 s (bands at 4 k-points) and 99 s (bands at 54 k-points) on 16 vCPUs (Intel Xeon).", "Together these used 39 vCPU-hours."]}}